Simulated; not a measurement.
{"formula": "CeRh2P2", "space_group": "P4/nmm", "property": "Bader charges", "method": {"name": "r²SCAN, with Bader's analysis of the density", "program": "our DFT code", "known_error": "In our tests on over 100 crystals, our DFT code's and VASP's mean charges of an element differed by 0.01 e in the median, and by about 0.3 e at most, in perchlorates, where our DFT code's match a calculation with all the electrons."}, "notes": ["Sites are numbered by element in the order of the structure's list, and are given only where an element's atoms differ by 0.05 e or more.", "A Bader charge is not an oxidation state: in a salt it's usually smaller, and in an alloy it also counts how the atoms share the space.", "Our own script averages the atoms' charges, and gives any maximum of the density on a bond between two like atoms of a non-metal or metalloid to those atoms.", "Electrons between the atoms, as in an electride, count as an atom's unless the density has a maximum there.", "The remaining notes are on the crystal's structure and ground state.", "r²SCAN leaves the 4f electron of trivalent Ce at the Fermi level, which can make an insulator a metal. A partly filled 4f shell has several states in r²SCAN, and a calculation can end in one that is up to 0.1 eV per atom above the lowest.", "r²SCAN can give a metal moments that are too large, or that the real one lacks, and can choose the wrong order."], "caution": "The crystal's structure or ground state is in some doubt; see the notes after the results.", "values": {"mean_charges_e": {"Ce": 1.59, "Rh": -0.38, "P": -0.42}, "charges_of_unlike_sites_e": {"Rh1": -0.31, "Rh2": -0.45, "P1": -0.32, "P2": -0.51}, "mean_basin_volumes_Å3": {"Ce": 18.6, "Rh": 16.5, "P": 15.3}}, "structure": {"origin_choice": 2, "cell": {"a": 4.172, "c": 9.455}, "sites": [["Ce", "2c", 0.25, 0.25, 0.2578], ["Rh", "2a", 0.75, 0.25, 0], ["Rh", "2c", 0.25, 0.25, 0.611], ["P", "2b", 0.75, 0.25, 0.5], ["P", "2c", 0.25, 0.25, 0.8621]], "relaxed_in": "r²SCAN", "starting_structure": "a calculated one from the Materials Project"}, "ground_state": {"method": "r²SCAN", "program": "our DFT code", "energy_above_hull_meV_per_atom": 0, "magnetic_order": "antiferromagnetic"}, "notes_on_the_results": {"notes": ["The remaining notes are on the crystal's structure and ground state.", "Learned potentials relaxed some other structures of this formula and put them higher, and DFT didn't calculate them, so one may still be lower.", "In its magnetic order, a distortion strains the crystal by up to 0.3%, which is averaged out in the structure that is given."]}, "run_times": {"this_property": ["Our DFT code, r²SCAN single point with Bader charges (20 atoms, 288 k-points, spin-polarised): 5.4 min on 16 vCPUs (AMD EPYC)."]}}